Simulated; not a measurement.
{"formula": "Sr5PtAg2", "space_group": "C2/c", "property": "relaxed structure and formation energy", "method": {"name": "r²SCAN", "program": "our DFT code", "known_error": "On alloys and other crystals with few anions or none in our tests, it missed measured formation enthalpies by 0.05 eV per atom and volumes by 1.5% on average. Its competing phases and elements may have used any of our builds. Put on one zero, their energies agreed within 0.13 meV per atom in nine of ten, but about one magnetic run in fifty ended in another state."}, "notes": ["A learned potential took the relaxation's first steps, and DFT finished it. No distortion of lower symmetry was looked for, except any that an order of spins or orbitals brings, so the crystal may be unstable against one.", "The values with spin–orbit coupling rest on a further run, with no atom moved. All the others leave it out. In our tests on six compounds, our DFT code and VASP differed by 0.01 eV per atom on average in the coupling's effect on the formation energy.", "The hull is built from a list of measured and predicted phases of these elements, in the same method. Most of those were relaxed by a learned potential and then loosely by DFT, which in a few left the potential's cell as it was.", "In our tests the cohesive energies of 22 transition metals missed by 0.4 eV per atom on average, and a compound carries its elements' errors in proportion.", "The states at the Fermi level are averaged over about 0.1 eV.", "A label such as Sr1 counts that element's sites, in the structure's order.", "The formation energy is relative to fcc Sr (ferromagnetic in r²SCAN, unlike the real metal; the moments lower that metal by about 8 meV per Sr atom), fcc Pt and fcc Ag.", "Our list of phases has no other structure of this formula, so none was compared."], "structure": {"cell": {"a": 18.424, "b": 7.575, "c": 8.415, "beta": 97.77}, "sites": [["Sr", "4e", 0, 0.0746, 0.25], ["Sr", "8f", 0.0961, 0.3885, 0.9235], ["Sr", "8f", 0.217, 0.0764, 0.3056], ["Pt", "4c", 0.25, 0.25, 0], ["Ag", "8f", 0.1002, 0.2085, 0.5713]], "relaxed_in": "r²SCAN", "before_relaxation": {"source": "a calculated one from the Alexandria database", "space_group": "C2/c", "cell": {"a": 18.407, "b": 7.57, "c": 8.499, "beta": 97.49}, "sites": [["Sr", "4e", 0, 0.0775, 0.25], ["Sr", "8f", 0.0952, 0.3868, 0.9241], ["Sr", "8f", 0.2176, 0.0794, 0.307], ["Pt", "4c", 0.25, 0.25, 0], ["Ag", "8f", 0.1003, 0.208, 0.5723]]}}, "values": {"formation_energy_eV_per_atom": -0.389, "energy_above_hull_meV_per_atom": 40, "cohesive_energy_eV_per_atom": 2.94, "band_gap_eV": 0.0, "states_at_fermi_level_per_eV_per_atom": 0.55, "unenhanced_sommerfeld_coefficient_mJ_per_K2_per_mol_of_atoms": 1.3, "density_g_per_cm3": 4.85, "volume_Å3_per_atom": 36.36, "magnetic_order": "none", "formation_energy_with_spin_orbit_eV_per_atom": -0.37, "band_gap_with_spin_orbit_eV": 0.0, "states_at_fermi_level_with_spin_orbit_per_eV_per_atom": 0.56, "dimensions_of_bonding": 3, "is_polar": false, "nearest_neighbours_Å": {"Sr–Pt": 2.98, "Sr–Ag": 3.22}, "neighbours": {"Sr1": "4 Ag (2 at 3.22 and 2 at 3.32 Å) and 6 Sr (2 at 3.96, 2 at 4.11 and 2 at 4.20 Å)", "Sr2": "1 Pt at 3.01 Å, 3 Ag (1 at 3.27, 1 at 3.29 and 1 at 3.87 Å) and 8 Sr at 4.11 to 4.35 Å", "Sr3": "2 Pt at 2.98 and 3.02 Å (141° apart), 3 Ag (1 at 3.45, 1 at 3.47 and 1 at 3.76 Å) and 1 Sr at 3.96 Å", "Pt": "6 Sr (2 at 2.98, 2 at 3.01 and 2 at 3.02 Å) [octahedron, angles 87 to 93°]", "Ag": "8 Sr at 3.22 to 3.87 Å"}, "lowest_mixture_of_other_formulas": [{"formula": "SrAg", "space_group": "Pnma", "share_of_atoms": 0.5, "formation_energy_eV_per_atom": -0.289, "structure_is_from": "the Materials Project"}, {"formula": "Sr3Pt", "space_group": "P6_322", "share_of_atoms": 0.5, "formation_energy_eV_per_atom": -0.571, "structure_is_from": "OQMD"}], "energy_above_that_mixture_meV_per_atom": 40}, "notes_on_the_results": {"notes": ["No lower state came from starting with parallel spins."]}, "run_times": {"relaxation_and_ground_state": ["The learned potential PET-MAD, first guess at the structure, which DFT may not use (16 atoms): 16 s on 4 vCPUs (AMD EPYC).", "Our DFT code, r²SCAN single point (16 atoms, 18 k-points, spin-polarised): 2.1 min on 4 vCPUs (Intel Xeon).", "Our DFT code, r²SCAN single point, 3 runs (16 atoms, 75 k-points, light settings): from 15 s to 20 s (both of those: spin-polarised) on 16 vCPUs, summing to 51 s.", "Our DFT code, r²SCAN relaxation, 2 runs (16 atoms): 15 s (162 k-points, 2 steps) and 22 s (72 k-points, 5 steps) on 16 vCPUs (AMD EPYC).", "Our DFT code, r²SCAN single point with band energies (16 atoms, 100 k-points, bands at 112 k-points): 52 s on 16 vCPUs (Intel Xeon).", "Our DFT code, r²SCAN single point with density of states (16 atoms, 36 k-points, 288-point k-mesh for the density of states): 14 s on 16 vCPUs (AMD EPYC).", "Our DFT code, r²SCAN+SOC single point with density of states (16 atoms, 36 k-points, 288-point k-mesh for the density of states): 2.8 min on 16 vCPUs (Intel Xeon).", "Together these used 95 vCPU-minutes."]}}